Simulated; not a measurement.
{"formula": "Ca2Au15Sn2", "space_group": "R-3m", "property": "Mössbauer parameters", "of": {"nucleus": "119Sn"}, "method": {"name": "r²SCAN", "program": "dft", "known_error": "In our tests its isomer shifts missed 27 measured ones by 0.12 mm/s on average, and its splittings were typically a quarter off, and too large for tin(II)."}, "notes": ["The parameters are for atoms at rest. Velocities are for the γ ray of 23.87 keV. The splitting has the sign of eQVzz, for the excited level's tabulated quadrupole moment Q of −132 mb (Stone, IAEA, INDC(NDS)-0833, 2021).", "The isomer shift is against CaSnO₃ or SnO₂, from the density at the nucleus by a straight line that is fitted to the measured shifts of 27 sites. How well it ranks similar crystals hasn't been tested.", "Spin–orbit coupling is left out, which can move the gradients at and beside Au and Sn. In our tests it moved some heavy elements' by next to nothing, and Bi's in Bi₂Se₃ by over half."], "values": {"sites": {"Sn": {"isomer_shift_mm_per_s": 2.39, "quadrupole_splitting_mm_per_s": 1.23, "Vzz_1e21_V_per_m2": -14.8, "asymmetry": 0, "Vzz_axis": "along c (towards a neighbouring Sn)"}}}, "structure": {"cell": {"a": 9.775, "c": 13.93}, "sites": [["Ca", "6c", 0, 0, 0.3561], ["Au", "9d", 0.5, 0, 0.5], ["Au", "18f", 0.3409, 0, 0], ["Au", "18h", 0.1627, 0.8373, 0.5029], ["Sn", "6c", 0, 0, 0.1025]], "relaxed_in": "r²SCAN", "starting_structure": "a calculated one from the Alexandria database"}, "ground_state": {"method": "r²SCAN", "program": "dft", "energy_above_hull_meV_per_atom": 35, "magnetic_order": "none"}, "notes_on_the_results": {"notes": ["By Löwdin's projections, Sn's valence shell holds 1.65 s and 2.85 p electrons, of which the p orbital along the axis of Vzz holds 0.97 electrons, and the two across it 0.94 each on average. These counts move charge from anions to cations, so they compare only between sites with like neighbours, and to about 0.03 electron. In our tests an imbalance of under 0.2 electron followed the gradient poorly. In a few test crystals an s electron was worth about +3.6 mm/s of shift, and a p electron −0.4."]}, "run_times": {"this_property": ["r²SCAN single point with electric field gradients, 2 runs (19 atoms): 16 s (256 k-points) and 37 s (9×9×9 k-mesh) on 16 vCPUs.", "r²SCAN single point (19 atoms, 256 k-points): 40 s on 16 vCPUs (Intel Xeon).", "Together these used 25 vCPU-minutes."]}}